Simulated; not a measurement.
{"formula": "Mg2Si", "space_group": "Fm-3m", "property": "relaxed structure and ground state", "method": {"name": "LAK", "program": "VASP 6.6.1", "in_general": "The crystal is relaxed with density functional theory in VASP, a plane-wave PAW code, using LAK, a meta-GGA functional, with spin. DFT starts from a learned potential's guess (PET-MAD or PET-OMat) where that lies near the starting structure, and from the starting structure too where the guess goes far. A few collinear magnetic orders are tried wherever a moment survives, and the relaxation keeps the starting symmetry unless such an order lowers it. All this is at 0 K, for perfectly ordered crystals, without zero-point energy, spin–orbit coupling, a Hubbard U or long-range dispersion forces. VASP gives the energies, forces and stresses, and our own optimiser moves the atoms and the cell, with the stress corrected for the finite cutoff."}, "values": {"volume_Å3_per_atom": 20.98, "density_g_per_cm3": 2.02, "formation_energy_eV_per_atom": -0.147, "band_gap_eV": 0.84, "least_direct_gap_eV": 2.81, "magnetic_order": "none"}, "structure": {"cell": {"a": 6.314}, "sites": [["Mg", "8c", 0.25, 0.25, 0.25], ["Si", "4a", 0, 0, 0]], "relaxed_in": "LAK", "starting_structure": "a measured one from the Crystallography Open Database", "before_relaxation": {"space_group": "Fm-3m", "cell": {"a": 6.35}, "sites": [["Mg", "8c", 0.25, 0.25, 0.25], ["Si", "4a", 0, 0, 0]]}}, "measured": ["Measured at an unlisted temperature: a = 6.350 Å (Zeitschrift für Metallkunde 66, 605, 1975; COD 1537740). The relaxed volume is 1.7% smaller."], "notes_on_the_results": {"notes": ["Relaxed Mg₂Si: space group Fm-3m, 3 atoms in the primitive cell, 20.98 Å³ per atom, 2.02 g/cm³", "Neighbours: Mg has 4 Si at 2.73 Å and 6 Mg at 3.16 Å. Si has 8 Mg at 2.73 Å [cube].", "Formation energy: −0.147 eV per atom, from hcp Mg (space group P6_3/mmc) and Si (space group Fd-3m).", "Magnetism: no moments survive from a start with parallel spins.", "Band gap (LAK): 0.84 eV, indirect, from Γ to X. The least direct gap is 2.81 eV, at L."]}, "run_times": {"this_calculation": ["VASP, LAK single point, 2 runs (3 atoms): 20 s (4×4×4 k-mesh, spin-polarised, light settings) and 21 s (7×7×7 k-mesh) on 4 vCPUs (AMD EPYC).", "The learned potential PET-OMat, finite-difference Hessian to precondition DFT's relaxation (3 atoms): 11 s on 4 vCPUs (AMD EPYC).", "VASP, LAK relaxation (3 atoms, 6×6×6 k-mesh, 3 steps): 47 s on 4 vCPUs (AMD EPYC).", "VASP, LAK single point with band energies (3 atoms, 7×7×7 k-mesh, bands at 112 k-points): 71 s on 4 vCPUs (AMD EPYC).", "Together these used 11 vCPU-minutes."]}}